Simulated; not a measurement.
{"material": "amorphous SiO₂/largely crystalline HfO₂ with an oxide layer of 50% Po and 50% Th", "family": "dipole layers between amorphous silica and largely crystalline hafnia", "design": {"dopant": "Th", "codopant": "Po", "share": 50}, "added_cations_1e14_per_cm2": {"Po": 3.63, "Th": 3.63}, "method": "Learned potentials made this structure. NEP89 quenched the two films, and PET-MAD relaxed them, and then, with every mass set to 25 u, melted the middle of the stack at 5000 K, held it at 3200 K for 4.5 ps, cooled it to 1400 K in 9 ps and then to 100 K, and relaxed it. r²SCAN at 500 eV (PAW, Γ point, dipole correction) then relaxed it for up to 12 steps, towards 0.12 eV/Å. Atoms tagged 0 stayed where the potentials put them, and those tagged 2 moved as one body. The undoped stacks' and crystalline oxides' values were calculated beforehand in the DFT code, with the same PAW files. A threshold shift is the vacuum step of a blank, which is the same stack with a layer of HfO₂, less this stack's.", "check_against_measurements": "This method missed its check: for six elements, differences between mean shifts were 0.32 V off, where 0.25 was allowed and predicting no change gives 0.44. That supports a large change's direction, and not its size. The other quantities are unchecked. No measured shift was compared for Po. No measured shift was compared for Th.", "limits": "There is no silicon channel, gate metal or fixed charge, and the layer was put at the interface by hand. The potentials have no explicit long-range electrostatics. PET-MAD's energies favour large dipoles more than r²SCAN's do, so it probably exaggerates differences between layers. The slab's free faces can set its gap. The melt's height is fixed by an assumed volume for each oxide, which the added thickness mostly repeats.", "note": "This is one small glass. Its step scatters from glass to glass by 0.6 to 1.2 V, depending on the layer, so only the mean of many is a prediction. A state's shares are as the DFT code divides it among the atoms, and another division would give other shares.", "zero_of_the_shifts": "The blank only adds HfO₂ to HfO₂, which should shift nothing, yet its vacuum step lies 0.26 ± 0.05 V from that of the stack with no layer, for an unknown cause. So the zero of these shifts is unsure by about that much, and those from the blank were mostly more negative than the measured ones.", "threshold_shift_of_all_cells_V": {"mean": -0.834, "standard_error": 0.07, "cells": 127, "mean_from_the_stack_with_no_layer": -0.569}, "r2SCAN": {"vacuum_step_hafnia_less_silica_eV": -1.515, "slab_gap_eV": 3.234, "highest_filled_state_shares": {"O": 0.93, "Si": 0.02, "Hf": 0.0, "Th": 0.05, "Po": 0.0}, "lowest_empty_state_shares": {"O": 0.45, "Si": 0.0, "Hf": 0.2, "Th": 0.01, "Po": 0.34}, "threshold_shift_V": -0.034, "largest_force_left_eV_per_angstrom": 0.076, "dopants": {"Po": {"effective_coordination_number": 4.08, "oxygen_bond_angstrom": 2.122, "share_of_its_oxygens_on_Si": 0.31, "share_of_its_oxygens_on_Hf": 0.62}, "Th": {"effective_coordination_number": 5.86, "oxygen_bond_angstrom": 2.368, "share_of_its_oxygens_on_Si": 0.48, "share_of_its_oxygens_on_Hf": 0.52}}, "Si_O_Si_bridges": 40, "oxygens_on_one_Si": 16, "O_O_bonds": 0}, "structure_from_the_learned_potentials": {"cell_angstrom": [10.5, 10.5, 30.0], "elements": "O O Si O O O O O O O Si O O O Si Si O O Si Si O O Si Si O O Si O Si Si O Si Si Si Si Si O Si Si O Si O Si O O O O O Si O O O O O O Si O O O O O O O Si O O Si O O O O O Hf O O Hf O O O O O Hf Hf Hf O Hf O O O O Hf O O O Hf O O Hf Hf O O O O O O O Hf O O O Hf Hf Hf O O O O O O O O Hf O O O Hf Hf Hf O Hf O Hf O O Hf O O O O Hf Hf Hf O O O O O O Th O O O Po Po O O O Po Th Po O O O Th Th O O O", "tags": "010111010010110100001001011111000111000000000101000011110111110111111000211212212211112222212211112211211212211121122121221121121222211211221221111111111111111111111111", "positions_angstrom": [[8.918, 8.432, 8.471], [1.785, 9.164, 12.406], [9.775, 1.052, 7.238], [8.773, 7.891, 11.071], [0.24, 2.646, 10.924], [1.874, 4.009, 12.655], [4.837, 8.443, 8.069], [6.296, 8.261, 15.421], [6.283, 1.078, 8.685], [0.777, 1.049, 6.65], [7.834, 0.499, 12.466], [5.702, 6.305, 5.641], [0.652, 8.236, 10.06], [4.932, 6.609, 10.064], [7.134, 6.383, 6.513], [1.551, 9.293, 10.822], [3.78, 4.45, 5.386], [2.109, 9.531, 5.525], [1.842, 8.138, 6.367], [5.511, 2.351, 8.04], [7.132, 0.06, 19.055], [2.535, 3.349, 7.34], [4.111, 5.93, 6.037], [9.24, 5.106, 10.115], [6.579, 3.515, 7.817], [4.934, 6.087, 14.677], [0.534, 1.426, 9.931], [0.686, 0.188, 10.948], [8.009, 6.788, 11.988], [9.651, 7.776, 9.721], [4.159, 5.885, 7.661], [8.142, 3.76, 7.539], [2.794, 3.078, 8.909], [6.785, 9.201, 16.707], [1.192, 3.97, 11.224], [5.08, 7.229, 15.79], [8.94, 2.442, 6.938], [2.239, 0.499, 6.224], [9.228, 8.556, 6.881], [8.087, 7.658, 6.111], [5.133, 6.892, 8.504], [8.111, 5.044, 6.514], [3.501, 2.99, 6.075], [4.367, 2.756, 9.108], [4.866, 2.257, 6.565], [5.428, 9.497, 17.523], [2.849, 6.98, 5.718], [6.5, 7.203, 12.23], [3.508, 9.333, 8.399], [3.264, 0.193, 7.505], [6.653, 6.576, 8.055], [2.259, 8.384, 7.936], [5.582, 9.542, 10.483], [4.067, 7.864, 12.267], [9.166, 10.214, 12.826], [5.3, 4.783, 13.749], [0.204, 7.961, 6.423], [2.218, 4.169, 9.96], [8.024, 3.148, 15.621], [5.076, 1.315, 11.26], [6.516, 10.436, 13.289], [4.737, 5.23, 12.289], [8.663, 4.085, 9.05], [6.115, 0.538, 10.258], [2.966, 9.572, 9.998], [8.011, 5.408, 11.127], [5.017, 6.732, 11.685], [1.945, 1.729, 9.239], [9.659, 1.85, 17.605], [9.102, 10.183, 6.629], [2.8, 1.732, 5.293], [9.939, 0.973, 8.858], [10.362, 8.071, 24.281], [7.214, 5.0, 18.631], [8.732, 5.945, 16.404], [6.862, 2.823, 24.283], [1.826, 9.262, 17.33], [1.615, 4.117, 24.655], [3.362, 1.348, 22.893], [4.555, 3.551, 14.549], [10.36, 9.323, 22.697], [3.362, 2.822, 24.281], [9.403, 3.788, 16.97], [0.547, 0.192, 13.373], [7.415, 0.072, 16.079], [5.55, 1.389, 19.03], [8.612, 1.678, 24.707], [3.362, 6.599, 22.895], [6.863, 6.598, 22.895], [8.61, 9.366, 24.655], [8.612, 5.486, 23.182], [9.989, 4.868, 18.605], [10.363, 6.601, 22.891], [1.611, 1.676, 24.705], [0.499, 0.274, 16.933], [7.836, 7.688, 19.998], [2.409, 1.067, 13.411], [10.408, 4.407, 20.552], [3.362, 8.072, 24.282], [5.111, 1.676, 24.707], [1.57, 10.374, 21.01], [4.789, 8.186, 20.453], [10.361, 1.349, 22.894], [5.206, 0.259, 20.975], [5.148, 5.467, 21.056], [5.112, 6.926, 24.707], [8.5, 6.625, 18.434], [6.861, 9.322, 22.698], [10.361, 4.073, 22.701], [10.497, 2.071, 13.901], [8.922, 1.212, 19.541], [6.706, 4.275, 20.409], [6.863, 8.071, 24.282], [1.637, 5.479, 21.02], [2.774, 4.808, 16.382], [5.108, 4.117, 24.656], [8.608, 4.118, 24.657], [2.152, 1.231, 16.46], [6.862, 1.349, 22.895], [5.391, 1.952, 17.086], [8.614, 6.926, 24.707], [5.112, 0.236, 23.182], [0.253, 4.002, 15.684], [10.201, 2.52, 20.297], [3.362, 4.072, 22.697], [3.603, 10.113, 16.814], [6.799, 9.218, 20.571], [1.61, 0.236, 23.18], [8.599, 10.371, 21.075], [5.112, 5.486, 23.183], [5.111, 9.366, 24.655], [8.61, 0.237, 23.182], [6.861, 4.071, 22.699], [5.036, 3.329, 19.358], [3.447, 9.754, 20.493], [1.61, 9.367, 24.653], [3.666, 8.028, 16.071], [8.594, 5.125, 21.012], [3.362, 9.321, 22.698], [10.362, 2.822, 24.283], [3.476, 6.463, 20.509], [1.611, 5.487, 23.183], [1.61, 6.926, 24.707], [10.477, 5.026, 11.169], [7.309, 2.409, 19.931], [7.635, 0.653, 10.876], [4.476, 0.162, 15.033], [9.757, 6.278, 9.161], [4.246, 10.061, 12.375], [0.087, 9.972, 15.206], [8.004, 8.342, 17.35], [7.786, 2.032, 13.088], [9.123, 7.556, 15.141], [6.172, 1.372, 15.045], [2.242, 8.107, 19.944], [10.433, 7.382, 18.612], [0.546, 7.075, 15.415], [0.205, 8.8, 20.305], [4.741, 4.407, 17.309], [8.802, 3.63, 13.773], [8.877, 6.523, 13.36], [5.502, 6.44, 17.131], [3.705, 0.372, 18.819], [2.139, 3.012, 14.603], [1.836, 6.818, 17.165], [3.345, 5.806, 18.708], [10.259, 10.209, 18.859], [6.882, 4.541, 13.658]]}, "structure_after_r2SCAN": {"cell_angstrom": [10.5, 10.5, 30.0], "elements": "O O Si O O O O O O O Si O O O Si Si O O Si Si O O Si Si O O Si O Si Si O Si Si Si Si Si O Si Si O Si O Si O O O O O Si O O O O O O Si O O O O O O O Si O O Si O O O O O Hf O O Hf O O O O O Hf Hf Hf O Hf O O O O Hf O O O Hf O O Hf Hf O O O O O O O Hf O O O Hf Hf Hf O O O O O O O O Hf O O O Hf Hf Hf O Hf O Hf O O Hf O O O O Hf Hf Hf O O O O O O Th O O O Po Po O O O Po Th Po O O O Th Th O O O", "tags": "010111010010110100001001011111000111000000000101000011110111110111111000211212212211112222212211112211211212211121122121221121121222211211221221111111111111111111111111", "positions_angstrom": [[8.918, 8.432, 8.471], [1.875, 9.095, 12.376], [9.775, 1.052, 7.238], [8.868, 7.912, 11.057], [0.267, 2.609, 10.95], [1.925, 3.979, 12.628], [4.837, 8.443, 8.069], [6.766, 8.223, 15.269], [6.283, 1.078, 8.685], [0.777, 1.049, 6.65], [8.057, 0.413, 12.377], [5.702, 6.305, 5.641], [0.71, 8.264, 10.008], [4.977, 6.619, 10.083], [7.134, 6.383, 6.513], [1.633, 9.269, 10.807], [3.78, 4.45, 5.386], [2.109, 9.531, 5.525], [1.842, 8.138, 6.367], [5.511, 2.351, 8.04], [7.623, 0.065, 18.884], [2.535, 3.349, 7.34], [4.111, 5.93, 6.037], [9.264, 5.126, 10.076], [6.579, 3.515, 7.817], [5.466, 5.876, 14.828], [0.553, 1.404, 9.924], [0.786, 0.176, 10.942], [8.12, 6.804, 11.976], [9.713, 7.787, 9.69], [4.159, 5.885, 7.661], [8.142, 3.76, 7.539], [2.794, 3.078, 8.909], [7.261, 9.226, 16.52], [1.213, 3.953, 11.213], [5.613, 7.186, 15.775], [8.94, 2.442, 6.938], [2.239, 0.499, 6.224], [9.228, 8.556, 6.881], [8.087, 7.658, 6.111], [5.133, 6.892, 8.504], [8.111, 5.044, 6.514], [3.501, 2.99, 6.075], [4.367, 2.756, 9.108], [4.866, 2.257, 6.565], [5.9, 9.512, 17.333], [2.849, 6.98, 5.718], [6.616, 7.235, 12.256], [3.508, 9.333, 8.399], [3.264, 0.193, 7.505], [6.653, 6.576, 8.055], [2.259, 8.384, 7.936], [5.681, 9.531, 10.484], [4.183, 7.856, 12.331], [9.372, 10.119, 12.796], [5.634, 4.691, 13.677], [0.204, 7.961, 6.423], [2.209, 4.178, 9.94], [8.392, 3.168, 15.522], [5.266, 1.329, 11.275], [6.732, 10.42, 13.214], [4.917, 5.256, 12.341], [8.663, 4.085, 9.05], [6.242, 0.516, 10.244], [3.04, 9.563, 9.994], [8.034, 5.471, 11.056], [5.138, 6.756, 11.7], [1.957, 1.727, 9.236], [10.072, 1.826, 17.474], [9.102, 10.183, 6.629], [2.8, 1.732, 5.293], [9.939, 0.973, 8.858], [10.909, 8.074, 24.114], [7.835, 4.887, 18.447], [9.18, 5.962, 16.268], [7.408, 2.826, 24.117], [2.241, 9.183, 17.178], [2.161, 4.12, 24.488], [3.908, 1.351, 22.727], [4.874, 3.424, 14.401], [10.907, 9.326, 22.531], [3.908, 2.825, 24.115], [9.78, 3.791, 16.891], [0.745, 0.16, 13.322], [7.823, 0.098, 15.851], [6.048, 1.407, 18.893], [9.159, 1.681, 24.541], [3.908, 6.602, 22.729], [7.41, 6.601, 22.728], [9.157, 9.37, 24.489], [9.159, 5.489, 23.016], [10.563, 4.887, 18.443], [10.909, 6.604, 22.725], [2.157, 1.679, 24.539], [0.904, 0.214, 16.834], [8.334, 7.704, 19.834], [2.625, 1.013, 13.34], [10.949, 4.411, 20.381], [3.909, 8.075, 24.116], [5.658, 1.679, 24.54], [2.09, 10.379, 20.856], [5.323, 8.203, 20.278], [10.908, 1.352, 22.728], [5.719, 0.278, 20.818], [5.701, 5.485, 20.882], [5.659, 6.929, 24.541], [8.978, 6.656, 18.262], [7.408, 9.325, 22.532], [10.908, 4.076, 22.534], [10.735, 2.021, 13.936], [9.42, 1.219, 19.401], [7.256, 4.27, 20.261], [7.41, 8.074, 24.116], [2.177, 5.484, 20.852], [3.234, 4.731, 16.281], [5.654, 4.12, 24.489], [9.155, 4.121, 24.491], [2.533, 1.183, 16.357], [7.409, 1.352, 22.729], [5.912, 2.022, 16.965], [9.161, 6.929, 24.541], [5.658, 0.239, 23.016], [0.651, 3.984, 15.635], [10.702, 2.529, 20.133], [3.908, 4.075, 22.531], [4.014, 10.041, 16.708], [7.305, 9.237, 20.406], [2.157, 0.239, 23.013], [9.138, 10.344, 20.909], [5.658, 5.489, 23.016], [5.658, 9.369, 24.489], [9.157, 0.24, 23.016], [7.408, 4.074, 22.533], [5.562, 3.355, 19.219], [3.957, 9.754, 20.349], [2.156, 9.37, 24.487], [4.161, 7.927, 16.003], [9.14, 5.138, 20.848], [3.908, 9.324, 22.532], [10.908, 2.825, 24.117], [4.011, 6.469, 20.333], [2.158, 5.49, 23.016], [2.157, 6.929, 24.541], [10.47, 4.98, 11.167], [7.797, 2.381, 19.84], [7.8, 0.564, 10.794], [4.793, 0.223, 14.964], [9.851, 6.281, 9.141], [4.418, 10.067, 12.374], [0.406, 9.872, 15.144], [8.513, 8.401, 17.157], [8.125, 1.952, 12.988], [9.581, 7.551, 15.0], [6.514, 1.383, 14.906], [2.747, 8.105, 19.863], [10.889, 7.398, 18.481], [0.979, 7.013, 15.203], [0.714, 8.805, 20.185], [5.261, 4.436, 17.18], [9.137, 3.541, 13.667], [9.036, 6.502, 13.304], [6.124, 6.497, 17.144], [4.199, 0.362, 18.663], [2.464, 2.966, 14.541], [2.231, 6.698, 16.992], [3.855, 5.843, 18.523], [10.768, 10.206, 18.761], [7.183, 4.381, 13.477]]}, "run_times": ["melt and quench of 2 cells with the learned potential PET-MAD, 64 runs (168 atoms): 4,283 to 6,099 s each on 4 vCPUs (AMD EPYC).", "r²SCAN relaxation, 128 runs (168 atoms): 510 to 3,477 s each on 16 vCPUs (AMD EPYC, Intel Xeon).", "HSE06 single point, 4 runs (168 atoms): 760 to 1,526 s each on 16 vCPUs (AMD EPYC, Intel Xeon)."]}